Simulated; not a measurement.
{"formula": "BaCo2Sn2O7", "space_group": "C2/m", "property": "relaxed structure and formation energy", "method": {"name": "r²SCAN+U (U = 2.3 eV on Co)", "program": "dft", "known_error": "On oxides and halides with a U in our tests, it missed measured formation enthalpies by 0.03 eV per atom and volumes by 1% on average. Its competing phases and elements may have used any of our builds. Put on one zero, their energies agreed within 0.13 meV per atom in nine of ten, but about one magnetic run in fifty ended in another state."}, "notes": ["A learned potential took the relaxation's first steps, and DFT finished it. No distortion of lower symmetry was looked for, except any that an order of spins or orbitals brings, so the crystal may be unstable against one.", "The values with spin–orbit coupling rest on a further run, with no atom moved and the spins started along c. All the others leave it out.", "The hull is built from a list of measured and predicted phases of these elements, in the same method. Most of those were relaxed by a learned potential and then loosely by DFT, which in a few left the potential's cell as it was.", "The energies of the metals with a U, and of O₂, F₂ and Cl₂, each have a shift that is fitted to measured formation enthalpies.", "A label such as O1 counts that element's sites, in the structure's order.", "The formation energy is relative to bcc Ba, Co's fitted energy, grey Sn and O₂'s fitted energy.", "Our list of phases has no other structure of this formula, so none was compared.", "Its gap is called direct or indirect in the zone of the magnetic cell, which is twice as large as the crystal's primitive cell and folds its bands.", "In our tests on oxides, the gap in r²SCAN with a U missed measured ones by 0.5 eV on average, and was about as often too wide as too narrow.", "r²SCAN+U can choose the wrong magnetic order, or give one to a crystal that really has none.", "With a U, an order of the d orbitals can distort a crystal far more than it really does."], "caution": "Some of these results are doubtful; see the notes after them.", "structure": {"cell": {"a": 5.888, "b": 5.899, "c": 9.079, "beta": 108.89}, "sites": [["Ba", "2a", 0, 0, 0], ["Co", "4h", 0, 0.2476, 0.5], ["Sn", "4i", 0.3827, 0, 0.7651], ["O", "2b", 0, 0.5, 0], ["O", "4i", 0.2668, 0, 0.5269], ["O", "8j", 0.1266, 0.2485, 0.7565]], "relaxed_in": "r²SCAN+U (U = 2.3 eV on Co)", "before_relaxation": {"source": "a calculated one from the Alexandria database", "space_group": "I4/mmm", "cell": {"a": 4.221, "c": 17.381}, "sites": [["Ba", "2a", 0, 0, 0], ["Co", "4d", 0, 0.5, 0.25], ["Sn", "4e", 0, 0, 0.3823], ["O", "2b", 0, 0, 0.5], ["O", "4e", 0, 0, 0.2635], ["O", "8g", 0, 0.5, 0.1223]]}}, "values": {"formation_energy_eV_per_atom": -1.917, "energy_above_hull_meV_per_atom": 49, "band_gap_eV": 1.5, "gap_is_direct": true, "least_direct_gap_eV": 1.5, "density_g_per_cm3": 6.73, "volume_Å3_per_atom": 12.43, "magnetic_order": "antiferromagnetic", "kind_of_order_is_decided_in_this_method": true, "net_moment_μB_per_formula_unit": 0.0, "formation_energy_with_spin_orbit_eV_per_atom": -1.913, "band_gap_with_spin_orbit_eV": 1.5, "dimensions_of_bonding": 3, "is_polar": false, "nearest_neighbours_Å": {"Sn–O": 2.02, "Co–O": 2.09, "Ba–O": 2.94}, "neighbours": {"Ba": "12 O (6 at 2.94, 2 at 2.95 and 4 at 2.96 Å) [BaO₁₂ cuboctahedron]", "Co": "6 O (2 at 2.09, 2 at 2.10 and 2 at 2.20 Å) [CoO₆ octahedron, angles 83 to 96°]", "Sn": "6 O at 2.02 to 2.09 Å [SnO₆ octahedron]", "O1": "2 Sn at 2.02 Å (180° apart) and 4 Ba (2 at 2.94 and 2 at 2.95 Å)", "O2": "1 Sn at 2.05 Å and 4 Co (2 at 2.09 and 2 at 2.10 Å)", "O3": "2 Sn at 2.08 and 2.09 Å, 1 Co at 2.20 Å and 2 Ba at 2.94 and 2.96 Å"}, "shortest_distances_of_other_pairs_Å": {"Co–Co": 2.92, "Co–Sn": 3.08, "Ba–Sn": 3.57}, "lowest_mixture_of_other_formulas": [{"formula": "BaSnO3", "space_group": "Pm-3m", "share_of_atoms": 0.417, "formation_energy_eV_per_atom": -2.552, "structure_is_from": "the Materials Project"}, {"formula": "CoO", "space_group": "P6_3mc", "share_of_atoms": 0.333, "formation_energy_eV_per_atom": -1.233, "structure_is_from": "the Materials Project"}, {"formula": "SnO2", "space_group": "P4_2/mnm", "share_of_atoms": 0.25, "formation_energy_eV_per_atom": -1.968, "structure_is_from": "the Materials Project"}], "energy_above_that_mixture_meV_per_atom": 49}, "notes_on_the_results": {"notes": ["The crystal's structure is within 0.1 Å of space group I4/mmm.", "The crystal's relaxation began in space group I4/mmm with 12 atoms in the primitive cell, and didn't keep that symmetry.", "Through its 12 O, Ba shares faces with 4 Ba and 8 Sn, and corners with 4 Ba and 8 Co. Through its 6 O, Co shares edges with 4 Co and 4 Sn, and corners with 4 Ba and 4 Co (Co–O–Co 167°). Through its 6 O, Sn shares faces with 4 Ba, edges with 4 Co, and corners with 5 Sn (Sn–O–Sn 176 to 180°).", "The CoO in the mixture lies 4 meV per atom below its usual form, which is in space group Fm-3m (COD 1533087).", "Occupations of the d shells' natural orbitals, out of 1 for each spin, with U = 2.3 eV on Co: Co, majority 1.00 × 4, 0.99 and minority 0.99 × 2, 0.13, 0.12, 0.04.", "The electrons with a U may settle in several states, and this is the lowest that a search found in this cell. The orbitals with a U have less symmetry than the starting structure, and the atoms were free to follow."]}, "run_times": {"relaxation_and_ground_state": ["The learned potential PET-OMat, first guess at the structure, which DFT may not use (12 atoms): 13 s on 4 vCPUs (AMD EPYC).", "r²SCAN+U single point (12 atoms, 64 k-points, spin-polarised): 21 s on 4 vCPUs (AMD EPYC).", "r²SCAN+U search for the lowest filling of the orbitals, 3 runs (spin-polarised, light settings): from 32 s (24 atoms, 12 k-points) to 3.1 min (12 atoms, 25 k-points) on 4 vCPUs (AMD EPYC), summing to 6.0 min.", "r²SCAN+U single point, 14 runs: from 10 s (12 atoms, 72 k-points, light settings) to 30 s (12 atoms, 72 k-points, spin-polarised) on 4 vCPUs (AMD EPYC), summing to 4.7 min.", "r²SCAN+U single point (24 atoms, 36 k-points, spin-polarised, light settings): 10 s on 16 vCPUs (AMD EPYC).", "r²SCAN+U relaxation (12 atoms, 64 k-points, spin-polarised, 5 steps): 29 s on 4 vCPUs (AMD EPYC).", "r²SCAN+U relaxation, 5 runs (spin-polarised): from 13 s (12 atoms, 72 k-points, 5 steps) to 44 s (24 atoms, 144 k-points, 2 steps) on 16 vCPUs (AMD EPYC), summing to 1.9 min.", "r²SCAN+U single point with band energies, 3 runs (24 atoms, spin-polarised): from 16 s (24 k-points, bands at 13 k-points) to 50 s (144 k-points, bands at 99 k-points) on 16 vCPUs (AMD EPYC), summing to 98 s.", "r²SCAN+U+SOC single point with band energies (24 atoms, 24 k-points, bands at 13 k-points): 35 s on 16 vCPUs (AMD EPYC).", "Together these used 1.9 vCPU-hours."]}}